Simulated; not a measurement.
{"formula": "Ca8CuZn2", "space_group": "C2/m", "property": "magnetic moments under pressure", "method": {"name": "r²SCAN, from cells of slightly less and more volume with the shape and atoms relaxed, at 0 K", "program": "dft", "known_error": "In our tests of r²SCAN on three strongly magnetic metals, the net moment's fall with pressure was within 12% of the measured one in two of them, but three times too small in YFe₂, and in 29 crystals whose d ln m/d ln V was 1 or more, another meta-GGA found no magnetic order in half, and typically differed by a factor of two in the rest."}, "caution": "The crystal's structure or ground state is in some doubt; see the notes after the results.", "structure": {"cell": {"a": 18.809, "b": 5.283, "c": 7.266, "beta": 106.65}, "sites": [["Ca", "4i", 0.0933, 0, 0.4399], ["Ca", "4i", 0.1638, 0, 0.9674], ["Ca", "4i", 0.2928, 0, 0.6832], ["Ca", "4i", 0.468, 0, 0.2053], ["Cu", "2a", 0, 0, 0], ["Zn", "4i", 0.3148, 0, 0.2837]], "relaxed_in": "r²SCAN", "starting_structure": "a calculated one from the Alexandria database"}, "values": {"log_moment_slope_with_log_volume": 0.72, "hydrostatic_bulk_modulus_GPa": 23.9}, "ground_state": {"method": "r²SCAN", "program": "dft", "energy_above_hull_meV_per_atom": 53, "magnetic_order": "antiferromagnetic"}, "notes_on_the_results": {"notes": ["With 2% less and more volume (steps of 0.02 in ln V), and the shape and atoms relaxed, in the same magnetic order, the pressure changes by +0.50 and −0.46 GPa, which is a bulk modulus of 23.9 GPa. Each 1% of volume changes a by 0.44%, b by 0.28% and c by 0.25%, and the angles too.", "The integral of the spin density's size, which is 0.19 μB per atom, changes by −1.50% when squeezed and by +1.37% when stretched, so d ln m/d ln V is 0.72.", "The remaining notes are on the crystal's structure and ground state.", "Only some starts reach its moments, and DFT often gives such a metal moments that the real one lacks, so this one's may not be real."]}, "run_times": {"this_property": ["r²SCAN relaxation in a fixed cell, 7 runs (22 atoms, 144 k-points, spin-polarised): from 2.1 min (2 steps) to 14 min (3 steps) on 16 vCPUs, summing to 55 min."]}}